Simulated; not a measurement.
{"series": "Core levels of the products of the adsorption of MoF6 on β-Si₃N₄(0001)", "what_changes": "how the surface is ended", "about": "These values are gathered from the members' own records, and the series may have further members that aren't given here. A pair of members is compared in the methods that have both. The methods disagree on it if two put it in opposite orders, each by more than any stated margin, and it's otherwise too close to tell if one is within that margin. Signs are counted likewise. A percentage is null where the mean size is within the margin. Agreement between methods doesn't show that they're right.", "quantities": [{"quantity": "F 1s binding energy from the clean face's vacuum level, in eV", "methods_and_checks": ["Plane-wave PAW DFT in VASP 6.6.1, as the difference of total energies with and without a core hole, corrected on a surface for the hole's periodic images. Each functional takes the same structure, which r²SCAN+rVV10 in our DFT code relaxed, mostly from a learned potential's proposal. Each element's binding energies are tied to one measured line, so the functionals' agreement on their size shows little, and it's their changes between members that test them. The runs have a frozen core, and on our test molecules r²SCAN's 2p shifts of Al, Si, P and S were on average 6 to 7% larger than all-electron PySCF's, by up to 0.6 eV, and some metals' were off by as large a share or more. A small shift whose initial- and final-state parts nearly cancel can be off by a larger one. A member with unlike atoms of an element gives the sort that its note names. Unless the quantity names an element, that atom can be of another element from one member to the next, as the one that binds comes first. Outside metals each face has its own zero, its vacuum level, so a change of binding energy between faces includes that of their potentials, and spectra wouldn't show it as it stands. Members can differ in their site and coverage, and their own records have the known errors."], "members": [{"member": "bare β-Si₃N₄(0001)", "note": "1s of F, bonded to Si of the surface; the mean of 1 at 691.65 and 1 at 692.06 in r²SCAN; its sort is unchecked against measurements", "r²SCAN": 691.86, "HSE06": 691.77, "PBEsol": 691.8}, {"member": "β-Si₃N₄(0001) with 6.0 NH₂ and 6.0 NH per nm²", "note": "1s of F, bonded to Si of the surface; its sort is unchecked against measurements", "r²SCAN": 689.73, "HSE06": 689.64, "PBEsol": 689.66}], "agreement": {"margin": 0.1, "all methods": {"on_each_member's_sign": {"agree": 2, "disagree": 0}, "on_each_pair's_order": {"agree": 1, "disagree": 0}}, "HSE06 against r²SCAN": {"on_each_member's_sign": {"agree": 2, "disagree": 0}, "on_each_pair's_order": {"agree": 1, "disagree": 0}, "mean_difference": -0.09, "mean_absolute_difference_as_percent_of_the_mean_size": 0.0, "mean_absolute_difference_in_changes_between_members_as_percent_of_their_mean_size": 0.0}, "PBEsol against r²SCAN": {"on_each_member's_sign": {"agree": 2, "disagree": 0}, "on_each_pair's_order": {"agree": 1, "disagree": 0}, "mean_difference": -0.065, "mean_absolute_difference_as_percent_of_the_mean_size": 0.0, "mean_absolute_difference_in_changes_between_members_as_percent_of_their_mean_size": 0.5}}}, {"quantity": "shift from free MoF6's F bonded to Mo, in eV", "methods_and_checks": ["Plane-wave PAW DFT in VASP 6.6.1, as the difference of total energies with and without a core hole, corrected on a surface for the hole's periodic images. Each functional takes the same structure, which r²SCAN+rVV10 in our DFT code relaxed, mostly from a learned potential's proposal. Each element's binding energies are tied to one measured line, so the functionals' agreement on their size shows little, and it's their changes between members that test them. The runs have a frozen core, and on our test molecules r²SCAN's 2p shifts of Al, Si, P and S were on average 6 to 7% larger than all-electron PySCF's, by up to 0.6 eV, and some metals' were off by as large a share or more. A small shift whose initial- and final-state parts nearly cancel can be off by a larger one. A member with unlike atoms of an element gives the sort that its note names. Unless the quantity names an element, that atom can be of another element from one member to the next, as the one that binds comes first. Outside metals each face has its own zero, its vacuum level, so a change of binding energy between faces includes that of their potentials, and spectra wouldn't show it as it stands. Members can differ in their site and coverage, and their own records have the known errors."], "members": [{"member": "bare β-Si₃N₄(0001)", "note": "1s of F, bonded to Si of the surface; the mean of 1 at -1.49 and 1 at -1.08 in r²SCAN; counted from free MoF6's F bonded to Mo; its sort is unchecked against measurements", "r²SCAN": -1.29, "HSE06": -1.44, "PBEsol": -1.3}, {"member": "β-Si₃N₄(0001) with 6.0 NH₂ and 6.0 NH per nm²", "note": "1s of F, bonded to Si of the surface; counted from free MoF6's F bonded to Mo; its sort is unchecked against measurements", "r²SCAN": -3.41, "HSE06": -3.57, "PBEsol": -3.44}], "agreement": {"margin": 0.1, "all methods": {"on_each_member's_sign": {"agree": 2, "disagree": 0}, "on_each_pair's_order": {"agree": 1, "disagree": 0}}, "HSE06 against r²SCAN": {"on_each_member's_sign": {"agree": 2, "disagree": 0}, "on_each_pair's_order": {"agree": 1, "disagree": 0}, "mean_difference": -0.155, "mean_absolute_difference_as_percent_of_the_mean_size": 6.6, "mean_absolute_difference_in_changes_between_members_as_percent_of_their_mean_size": 0.5}, "PBEsol against r²SCAN": {"on_each_member's_sign": {"agree": 2, "disagree": 0}, "on_each_pair's_order": {"agree": 1, "disagree": 0}, "mean_difference": -0.02, "mean_absolute_difference_as_percent_of_the_mean_size": 0.9, "mean_absolute_difference_in_changes_between_members_as_percent_of_their_mean_size": 0.9}}}, {"quantity": "shift from the substrate's own line, of a surface atom that the species has changed, in eV", "methods_and_checks": ["Plane-wave PAW DFT in VASP 6.6.1, as the difference of total energies with and without a core hole, corrected on a surface for the hole's periodic images. Each functional takes the same structure, which r²SCAN+rVV10 in our DFT code relaxed, mostly from a learned potential's proposal. Each element's binding energies are tied to one measured line, so the functionals' agreement on their size shows little, and it's their changes between members that test them. The runs have a frozen core, and on our test molecules r²SCAN's 2p shifts of Al, Si, P and S were on average 6 to 7% larger than all-electron PySCF's, by up to 0.6 eV, and some metals' were off by as large a share or more. A small shift whose initial- and final-state parts nearly cancel can be off by a larger one. A member with unlike atoms of an element gives the sort that its note names. Unless the quantity names an element, that atom can be of another element from one member to the next, as the one that binds comes first. Outside metals each face has its own zero, its vacuum level, so a change of binding energy between faces includes that of their potentials, and spectra wouldn't show it as it stands. Members can differ in their site and coverage, and their own records have the known errors."], "members": [{"member": "bare β-Si₃N₄(0001)", "note": "2p3/2 of surface Si bonded to 3 N, and to F of the species; its sort is unchecked against measurements", "r²SCAN": 0.5, "HSE06": 0.54, "PBEsol": 0.45}, {"member": "β-Si₃N₄(0001) with 6.0 NH₂ and 6.0 NH per nm²", "note": "2p3/2 of surface Si bonded to 3 N, and to F of the species; its sort is unchecked against measurements", "r²SCAN": 0.63, "HSE06": 0.64, "PBEsol": 0.58}], "agreement": {"margin": 0.1, "all methods": {"on_each_member's_sign": {"agree": 2, "disagree": 0}, "on_each_pair's_order": {"agree": 0, "disagree": 0, "too_close_to_tell": 1}}, "HSE06 against r²SCAN": {"on_each_member's_sign": {"agree": 2, "disagree": 0}, "on_each_pair's_order": {"agree": 0, "disagree": 0, "too_close_to_tell": 1}, "mean_difference": 0.025, "mean_absolute_difference_as_percent_of_the_mean_size": 4.4, "mean_absolute_difference_in_changes_between_members_as_percent_of_their_mean_size": 23.1}, "PBEsol against r²SCAN": {"on_each_member's_sign": {"agree": 2, "disagree": 0}, "on_each_pair's_order": {"agree": 1, "disagree": 0}, "mean_difference": -0.05, "mean_absolute_difference_as_percent_of_the_mean_size": 8.8, "mean_absolute_difference_in_changes_between_members_as_percent_of_their_mean_size": 0.0}}}]}